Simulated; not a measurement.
{"formula": "Zn2PN3", "space_group": "Cmc2_1", "property": "core-level shift in X-ray photoemission", "of": {"line": "N 1s", "reference": "TiN, in space group 225"}, "method": {"name": "r²SCAN without spin–orbit coupling, with a core electron taken out of one atom in a supercell of 72 atoms, and the valence electrons relaxed (ΔSCF). Our own script subtracts the reference crystal's result", "program": "VASP 6.6.1, with our DFT code and pydefect 0.10.1 for a charged supercell's images", "known_error": "In our tests on 31 lines of mostly covalent crystals with a gap and no oxygen or halogen, it missed the measured shifts by 0.3 eV on average, usually too high, and by about 0.9 in diamond, AlN and ZnS, while in ionic oxides most shifts were about 1 eV too high."}, "notes": ["The hole leaves the supercell charged. The screening part includes a correction of +0.45 eV for its periodic images, with the electrons' permittivity of 5.0 to 5.1 that our DFT code gives in r²SCAN.", "Counted from the valence band's top, as the known error's measurements of such crystals are too, a shift tells as much of that top as of the atom's charge. Counted from the Fermi level, as most spectra are, the line would lie higher by up to that top's real distance from the conduction band. The top is r²SCAN's, whose error differs between kinds of state, so a small shift between two crystals with unlike tops may be the functional's.", "The sites of N are numbered as the structure lists them, and a value without a site is the mean over its atoms.", "A positive shift is a higher binding energy than the reference's. The initial-state part is from the level's depth in the ground state, and the screening part is positive where the hole is screened less well than in the reference. Satellites, vibrations and surfaces are left out.", "The level's depth is from the crystal's own cell, and the screening part from two runs of the supercell with the same settings, with the hole and without. There the hole's atom is a species of its own, and the others may have softer PAW files.", "The reference was calculated at its measured structure.", "The remaining notes are on the crystal's structure and ground state.", "The gap in r²SCAN is typically 20 to 30% too narrow, by our tests."], "values": {"binding_energy_from_the_valence_band_top_eV": 396.41, "binding_energy_shift_eV": -0.76, "initial_state_part_eV": -2.0, "screening_part_eV": 1.24, "binding_energy_from_the_valence_band_top_by_site_eV": {"N1": 397.08, "N2": 396.08}, "binding_energy_shift_by_site_eV": {"N1": -0.09, "N2": -1.09}, "initial_state_part_by_site_eV": {"N1": -1.39, "N2": -2.31}, "screening_part_by_site_eV": {"N1": 1.3, "N2": 1.21}, "counted_from": "the valence band's top", "reference_counted_from": "the Fermi level"}, "structure": {"cell": {"a": 9.329, "b": 5.448, "c": 4.931}, "sites": [["Zn", "8b", 0.165, 0.1593, 0], ["P", "4a", 0, 0.3401, 0.4871], ["N", "4a", 0, 0.3811, 0.8335], ["N", "8b", 0.1445, 0.1958, 0.4043]], "relaxed_in": "r²SCAN", "starting_structure": "a calculated one from the Materials Project"}, "ground_state": {"method": "r²SCAN", "program": "our DFT code", "energy_above_hull_meV_per_atom": 0, "magnetic_order": "none"}, "run_times": {"this_property": ["Our DFT code, r²SCAN DFPT permittivity and Born charges with their ground state (12 atoms, 72 k-points, further k-points of its own for the field's response): 8 s on 16 vCPUs (AMD EPYC).", "pydefect, image-charge correction: 2 s on 4 vCPUs (AMD EPYC).", "Its runs, timed or not, include those on its reference."]}}